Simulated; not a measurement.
{"series": "Crystals of Zr with 2 ligands bound by 1 O, 1 ligand bound by 2 N and 2 O", "what_changes": "the ligands, or the crystal's form", "about": "These values are gathered from the members' own records, and the series may have further members that aren't given here. A pair of members is compared in the methods that have both. The methods disagree on it if two put it in opposite orders, each by more than any stated margin, and it's otherwise too close to tell if one is within that margin. Signs are counted likewise. A percentage is null where the mean size is within the margin. Agreement between methods doesn't show that they're right.", "quantities": [{"quantity": "the static energy of sublimation, in kJ/mol", "methods_and_checks": ["Plane-wave PAW DFT in VASP 6.6.1, at 520 eV, without spin–orbit coupling. rev-vdW-DF2 relaxed the crystal, with its cell and in its starting symmetry unless a mode at Γ proved clearly unstable, and the free molecule. r²SCAN-D4, r²SCAN+rVV10 and, in all but the dearest crystals, PBE0-D4 are single points on those structures. The compound is taken to stay this crystal and to evaporate whole: melting, other crystal forms, the loss of a ligand and decomposition weren't calculated, so a value doesn't show that it can be sublimed. In a check against measurements, rev-vdW-DF2 met our marks for enthalpies and temperatures, but missed our mark for changes between like compounds. They're mostly halides, carbonyls, cyclopentadienyls and β-diketonates, with no amide or alkoxide. Some vibrations, single points and gases' shapes were redone after its first scores. On 69 measured crystals the enthalpy's mean error was 13% in rev-vdW-DF2, 13% in r²SCAN-D4, 19% in r²SCAN+rVV10 and 11% in PBE0-D4, with biases of +8%, +3%, +17% and +3%. Part of that is the measurements', as two of one compound differ by 13% on average, in the 39 that have several. In rev-vdW-DF2 the change between 92 like pairs was off by 14 kJ/mol (81% of its mean size), with the right sign in 40 of the 53 changes of 10 kJ/mol or more. On 29, the kelvins at which a measured pressure is reached were off by 8%, 12%, 8% and 12%, in that order of methods, and the pressures by a mean 1.0, 1.6, 1.0 and 1.7 powers of ten. For the 16 metal-organics, hypothetical packings included, log10 of the calculated pressure over the measured one averaged +1.2, +1.9, +0.1 and +2.4, and 9 M(acac)3's entropies of sublimation were 12 to 20% too high, which r²SCAN+rVV10's high enthalpies offset. Hypothetical packings were off by 24% in 25 enthalpies and 15% in 6 temperatures, in rev-vdW-DF2. The worst temperature, ZrBr4's, was off by -44%."], "members": [{"member": "Zr(C12H26N2O2)(OiPr)2 (C12H26N2O2 is CN(CCN(C)CC(C)(C)[O-])CC(C)(C)[O-]; OiPr is CC(C)[O-]) in P-1, hypothetical, packed as its analogue in COD 7020358", "rev-vdW-DF2": 121.4, "r²SCAN-D4": 107.0, "r²SCAN+rVV10": 127.1, "PBE0-D4": 99.1}, {"member": "Zr(C16H34N2O2)(OiPr)2 (C16H34N2O2 is CN(CCN(C)CC([O-])C(C)(C)C)CC([O-])C(C)(C)C; OiPr is CC(C)[O-]) in P-1, hypothetical, packed as its analogue in COD 7052059", "rev-vdW-DF2": 138.6, "r²SCAN-D4": 118.8, "r²SCAN+rVV10": 142.9, "PBE0-D4": 109.4}], "agreement": {"margin": 2.0, "all methods": {"on_each_member's_sign": {"agree": 2, "disagree": 0}, "on_each_pair's_order": {"agree": 1, "disagree": 0}}, "r²SCAN-D4 against rev-vdW-DF2": {"on_each_member's_sign": {"agree": 2, "disagree": 0}, "on_each_pair's_order": {"agree": 1, "disagree": 0}, "mean_difference": -17.1, "mean_absolute_difference_as_percent_of_the_mean_size": 13.2, "mean_absolute_difference_in_changes_between_members_as_percent_of_their_mean_size": 31.4}, "r²SCAN+rVV10 against rev-vdW-DF2": {"on_each_member's_sign": {"agree": 2, "disagree": 0}, "on_each_pair's_order": {"agree": 1, "disagree": 0}, "mean_difference": 5.0, "mean_absolute_difference_as_percent_of_the_mean_size": 3.8, "mean_absolute_difference_in_changes_between_members_as_percent_of_their_mean_size": 8.1}, "PBE0-D4 against rev-vdW-DF2": {"on_each_member's_sign": {"agree": 2, "disagree": 0}, "on_each_pair's_order": {"agree": 1, "disagree": 0}, "mean_difference": -25.8, "mean_absolute_difference_as_percent_of_the_mean_size": 19.8, "mean_absolute_difference_in_changes_between_members_as_percent_of_their_mean_size": 40.1}}}]}